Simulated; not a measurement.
{"formula": "NiPd2Sn4", "space_group": "C2/m", "property": "relaxed structure and formation energy", "method": {"name": "r²SCAN", "program": "dft", "known_error": "On alloys and other crystals with few anions or none in our tests, it missed measured formation enthalpies by 0.05 eV per atom and volumes by 1.5% on average. Its competing phases and elements may have used any of our builds. Put on one zero, their energies agreed within 0.13 meV per atom in nine of ten, but about one magnetic run in fifty ended in another state."}, "notes": ["A learned potential took the relaxation's first steps, and DFT finished it. No distortion of lower symmetry was looked for, except any that an order of spins or orbitals brings, so the crystal may be unstable against one.", "The values with spin–orbit coupling rest on a further run, with no atom moved. All the others leave it out.", "The hull is built from a list of measured and predicted phases of these elements, in the same method. Most of those were relaxed by a learned potential and then loosely by DFT, which in a few left the potential's cell as it was.", "In our tests the cohesive energies of 22 transition metals missed by 0.4 eV per atom on average, and a compound carries its elements' errors in proportion.", "The states at the Fermi level are averaged over about 0.1 eV.", "A label such as Sn1 counts that element's sites, in the structure's order.", "r²SCAN puts grey tin, the reference for Sn, about 0.1 eV per atom too far below white tin, the metal (against the real difference in Mehl et al., arXiv:2010.07168). So a metal's formation energy can be about 0.1 eV too high for each Sn atom, as our fit to measured intermetallics also finds, with a wide scatter. That changes its energy above the hull only where elemental Sn is a competing phase."], "caution": "Some of these results are doubtful; see the notes after them.", "structure": {"cell": {"a": 13.024, "b": 3.754, "c": 6.587, "beta": 118.55}, "sites": [["Ni", "2a", 0, 0, 0], ["Pd", "4i", 0.2503, 0, 0.2834], ["Sn", "4i", 0.0963, 0, 0.4458], ["Sn", "4i", 0.3741, 0, 0.0472]], "relaxed_in": "r²SCAN", "before_relaxation": {"source": "a calculated one from the Alexandria database", "space_group": "P-1", "cell": {"a": 3.685, "b": 6.72, "c": 6.866, "alpha": 116.63, "beta": 105.18, "gamma": 90.64}, "sites": [["Ni", "1a", 0, 0, 0], ["Pd", "2i", 0.254, 0.2924, 0.5019], ["Sn", "2i", 0.0895, 0.4394, 0.186], ["Sn", "2i", 0.3711, 0.0472, 0.7398]]}}, "values": {"formation_energy_eV_per_atom": -0.293, "energy_above_hull_meV_per_atom": 55, "cohesive_energy_eV_per_atom": 3.99, "band_gap_eV": 0.0, "states_at_fermi_level_per_eV_per_atom": 0.4, "unenhanced_sommerfeld_coefficient_mJ_per_K2_per_mol_of_atoms": 0.95, "density_g_per_cm3": 8.76, "volume_Å3_per_atom": 20.21, "magnetic_order": "none", "formation_energy_with_spin_orbit_eV_per_atom": -0.289, "band_gap_with_spin_orbit_eV": 0.0, "states_at_fermi_level_with_spin_orbit_per_eV_per_atom": 0.4, "dimensions_of_bonding": 3, "is_polar": false, "nearest_neighbours_Å": {"Ni–Sn": 2.58, "Pd–Sn": 2.69}, "neighbours": {"Ni": "6 Sn (2 at 2.58 and 4 at 2.61 Å) and 2 Pd at 2.88 Å", "Pd": "6 Sn at 2.69 to 2.74 Å and 1 Ni at 2.88 Å", "Sn1": "1 Ni at 2.58 Å, 3 Pd (1 at 2.69 and 2 at 2.70 Å) and 1 Sn at 2.92 Å", "Sn2": "2 Ni at 2.61 Å and 3 Pd (1 at 2.72 and 2 at 2.74 Å)"}, "shortest_distances_of_other_pairs_Å": {"Pd–Pd": 3.42, "Ni–Ni": 3.75}, "lowest_mixture_of_other_formulas": [{"formula": "PdSn2", "space_group": "Fm-3m", "share_of_atoms": 0.429, "formation_energy_eV_per_atom": -0.338, "structure_is_by_analogy": true}, {"formula": "NiSn", "space_group": "P6_3/mmc", "share_of_atoms": 0.286, "formation_energy_eV_per_atom": -0.21}, {"formula": "PdSn", "space_group": "Pnma", "share_of_atoms": 0.286, "formation_energy_eV_per_atom": -0.503, "structure_is_from": "the Materials Project"}], "energy_above_that_mixture_meV_per_atom": 55}, "notes_on_the_results": {"notes": ["The crystal's relaxation began in space group P-1 with 7 atoms in the primitive cell, and ended within 0.03 Å of the higher symmetry of space group C2/m.", "The formation energy is relative to ferromagnetic fcc Ni, fcc Pd (ferromagnetic in r²SCAN, unlike the real metal; the moments lower that metal by about 10 meV per Pd atom) and grey Sn.", "Another structure of this formula, one from Alexandria in space group R-3m, lies 21 meV per atom below the crystal. That structure has a formation energy of −0.314 eV per atom and 20.2 Å³ per atom, and is listed with 7 atoms in its primitive cell. On its own mesh of k-points, that structure's gap is zero in r²SCAN.", "The PdSn₂ in the mixture lies 7 meV per atom below a measured form, which is in space group I4_1/acd (COD 1536200).", "No lower state came from starting with parallel or opposed spins."]}, "run_times": {"relaxation_and_ground_state": ["The learned potential PET-OMat, first guess at the structure, which DFT may not use (7 atoms): 13 s on 4 vCPUs (AMD EPYC).", "r²SCAN single point, 5 runs (7 atoms): from 17 s (240 k-points, light settings) to 27 s (288 k-points, light settings) on 4 vCPUs (Intel Xeon), summing to 1.7 min.", "r²SCAN single point, 7 runs (spin-polarised, light settings): from 7 s (7 atoms, 240 k-points) to 24 s (14 atoms, 135 k-points) on 16 vCPUs, summing to 98 s.", "r²SCAN relaxation, 2 runs (7 atoms): 14 s (300 k-points, 9 steps) and 54 s (616 k-points, 7 steps) on 16 vCPUs.", "r²SCAN single point with band energies (7 atoms, 324 k-points, bands at 784 k-points): 13 s on 16 vCPUs (AMD EPYC).", "r²SCAN single point with density of states (7 atoms, 160 k-points, 1,280-point k-mesh for the density of states): 7 s on 16 vCPUs (AMD EPYC).", "r²SCAN+SOC single point with density of states (7 atoms, 160 k-points, 1,280-point k-mesh for the density of states): 94 s on 16 vCPUs (Intel Xeon).", "Together these used 82 vCPU-minutes."]}}